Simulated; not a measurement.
{"film": "amorphous In₂O₃", "defect": "one added H", "method": "Plane-wave PAW DFT in VASP 6.6.1, with the potentials In_d, Ga_d_GW, Zn, O and H, at 450 eV, in a periodic amorphous cell of about 72 metal atoms, made self-consistent at the one k-point (¼, ¼, ¼). Each run begins with a rough one in PBEsol, which in a charged cell gives a BRMIX warning, as it starts from neutral atoms. Every run is a single point at a structure that r²SCAN relaxed in our DFT code, in a cell that a learned potential had quenched. A defect's structure is a minimum from a search about one site. It needn't be the lowest there, nor its charge the stable one. The cell has one defect for about 100 O, and a uniform background cancels any charge. Its O are matched to the perfect film's by the least movement, which also names any vacant site, and a distance from the defect is from the nearest of that site and its H. r²SCAN and LAK are meta-GGAs, and HSE06 is a screened hybrid. A shift is a core electron's binding energy, as XPS sees it, less its element's mean in the perfect cell. An initial-state shift has no hole, and is that of the depth of r²SCAN's 1s level, for the metals too. A shift with the hole comes from the cost in total energy of taking an electron from one atom's O 1s, In 3d, Ga 2p or Zn 2p shell and out of the cell, while the valence electrons relax, without spin, and the atoms and the other core electrons are held. That cost less the 1s level's depth is set against its mean over eight O, or two atoms of that metal, drawn at random from the perfect cell, and the difference is added to the initial-state shift. A defect's cell is aligned with the perfect one on the levels of the half of the atoms that lie furthest from the defect. The atoms described are any hydroxyl's O, the nearest metal to any H on metal and, where electrons are trapped, the nearby metal or pair of metals whose spheres gain most s electrons in r²SCAN. Beside an H, those must also match the metals that hold the electrons in our DFT code. If that leaves no O or no metal, the most changed one is added, which is that within 4 Å whose 1s level the defect moves most, up or down. In, Ga and Zn count as bonded to O within 2.65, 2.35 and 2.5 Å, and to H within 2.45, 2.2 and 2.25, and H to O within 1.3.", "film's_making": "The film is modelled by 7 cubic, periodic and stoichiometric cells of 180 atoms, with no surface and no hydrogen of their own. A learned potential cooled each from a melt, at 30 K/ps from 1,900 to 700 K, at no pressure. Most compositions were cooled more slowly, but those like this one then tend to crystallise. 5 more of this film's cells were dropped for beginning to crystallise. r²SCAN relaxed the cells to zero pressure, though a cube keeps a shear stress of about 1 GPa, and aged them: it put a vacancy (neutral, and +2) or a proton at each O, or a hydride beside each metal atom, relaxed, undid that and relaxed again, and kept any form that was over 0.04 eV lower with no O–O or metal–metal bond. A wider search can still find lower ones. A sputtered or ALD film isn't made so, and its structure may differ.", "known_errors": "An initial-state shift can have the wrong sign beside a defect: in our first 450 or so defects, r²SCAN's hole added 0.4 to 1.0 eV at a hydroxyl, and took 0.3 to 1.0 eV from a metal with trapped electrons, 0.2 ± 0.1 from a hydride's metal and 0.1 ± 0.2 from an O beside a vacancy. Beside a charged defect that was alone, with no free carriers, the shifts would be roughly 0.2 eV higher for each positive charge and lower for each negative one, which can be 100% of them, and that isn't added. The few drawn atoms leave the zero of the shifts with a hole unsure by about 0.04 eV, or 8% of a shift of 0.5 eV. In five defects' cells, a cutoff of 600 eV or four k-points moved r²SCAN's shifts by at most 0.01 eV, or 2% of their mean size. Between gases, such shifts were within about 5% of those of PySCF with all electrons, though each metal had only two or three gases. No larger cell was tried, and no second code has repeated a film.", "lab_check": "Against hydroxyls' measured O 1s shifts in eight crystalline hydroxides and oxyhydroxides, r²SCAN's were 14% (0.16 eV) off on average, mostly too small, which passes our bar of 25%. LAK's and HSE06's were 12% off. In amorphous InGaZnO₄, ZnGa₂O₄ and ZnAl₂O₄, seven separations of O 1s from a metal's line, less the same in that metal's own oxide, were 92% (0.23 eV) off in r²SCAN, which misses that bar, though the sources themselves scatter by 0.1 to 0.3 eV. The shifts of metal–metal bonds in GaSe and InSe had the right sign and were 33% too small, but are too few for a test. No shift at a vacancy or a hydride was checked.", "series": "XPS shifts: added H atoms in amorphous In₂O₃", "cell": {"name": "cell 5, site 125, from a search of the whole cell", "atoms_with_no_defect": "In72 O108", "side_Å": 13.43, "film's_density_g/cm³": 6.77}, "charge": "−1", "hydrogen_is": "a hydroxyl", "atoms_within_4_Å_of_the_defect_or_described_below,_by_their_numbers_in_this_cell,_xyz_in_Å": "H 180: 0.00 0.00 0.00; O 105: -0.41 -0.54 -0.74; O 158: 0.53 0.96 1.26; In 0: -1.72 1.14 -1.38; O 159: 1.55 -1.79 0.91; In 19: -0.48 -2.38 0.88; In 27: 1.23 -1.04 -2.18; In 59: 2.56 0.32 1.11; O 125: 0.03 2.51 -1.33; O 130: -2.31 1.55 0.63; O 147: 2.69 0.40 -1.02; In 10: -0.52 2.71 0.96; O 166: -1.00 -1.41 2.68; In 62: 0.07 0.34 3.20; In 61: 2.09 2.30 -1.91; O 77: 1.48 0.69 -3.36; O 80: 0.01 -3.69 -0.72; O 76: -2.50 -2.83 0.24; O 136: -0.59 -2.27 -3.08; O 167: 2.07 -0.38 3.28; O 104: -1.66 0.68 -3.50; In 46: 2.42 -3.10 -0.65", "about_this_form": ["Unlike most, this form came from a search of the whole cell, and its H lies within 3.5 Å of the site.", "In r²SCAN this form's highest filled level lies over the conduction edge or within 0.3 eV of it, so in a larger cell the band may take its electrons.", "Its H is bonded as at charge +1, and metals nearby trap the two further electrons. Except in Ga-rich films with no In, such forms nearly always lie over their site's form at +1 in HSE06, even with the Fermi level at the conduction edge.", "The film doesn't go back once this defect is undone, so its changes include a lasting rearrangement."], "atoms": [{"line": "O 1s of atom 105", "is": "a hydroxyl's O", "neighbours_(and_how_many_O_each_metal_has)": "In at 2.22 Å (6 O), In at 2.24 Å (4 O), In at 2.46 Å (6 O); H at 1.004 Å", "from_the_defect_Å": 1.0, "in_the_perfect_film": "In at 2.08 Å (5 O), In at 2.17 Å (6 O), In at 2.20 Å (6 O), In at 2.58 Å (6 O)", "moved_from_there_Å": 0.47, "initial-state_shift_in_r²SCAN_eV": 0.93, "of_which_the_change_from_the_perfect_film_eV": 0.97, "shift_with_the_hole_eV": {"r²SCAN": 1.44, "LAK": 1.58, "HSE06": 1.42}}, {"line": "In 3d of atom 27", "is": "a metal with a share of the trapped electrons", "neighbours": "O at 2.11, 2.24, 2.36 and 2.37 Å; nearest metal In at 2.82 Å", "from_the_defect_Å": 2.71, "in_the_perfect_film": "O at 2.05, 2.08, 2.08, 2.29 and 2.30 Å; nearest metal In at 3.30 Å", "moved_from_there_Å": 0.43, "s_electrons_gained_in_r²SCAN": 0.13, "initial-state_shift_in_r²SCAN_eV": 0.73, "of_which_the_change_from_the_perfect_film_eV": 0.55, "shift_with_the_hole_eV": {"r²SCAN": 0.09, "LAK": 0.09, "HSE06": 0.05}}, {"line": "In 3d of atom 46", "is": "a metal with a share of the trapped electrons", "neighbours": "O at 2.15, 2.20, 2.22, 2.32 and 2.48 Å; nearest metal In at 2.82 Å", "from_the_defect_Å": 3.98, "in_the_perfect_film": "O at 2.05, 2.11, 2.14, 2.18 and 2.21 Å; nearest metal In at 3.23 Å", "moved_from_there_Å": 0.42, "s_electrons_gained_in_r²SCAN": 0.08, "initial-state_shift_in_r²SCAN_eV": 0.51, "of_which_the_change_from_the_perfect_film_eV": 0.37, "shift_with_the_hole_eV": {"r²SCAN": -0.07, "LAK": -0.11, "HSE06": -0.11}}], "other_atoms_within_4_Å": {"columns": "the atom (and its neighbours), its distance from the defect in Å, its initial-state shift in r²SCAN, and the change in that from the perfect film, in eV", "rows": ["O 158 (In3) 1.67 0.16 0.42", "In 0 (6 O) 2.48 -0.28 0.10", "O 159 (In4) 2.53 -0.18 -0.36", "In 19 (6 O) 2.58 0.20 0.17", "In 59 (6 O) 2.81 -0.26 -0.07", "O 125 (In4) 2.84 -0.05 0.06", "O 130 (In3) 2.85 -0.57 0.03", "O 147 (In4) 2.91 0.26 0.12", "In 10 (6 O) 2.92 -0.12 0.13", "O 166 (In4) 3.19 0.65 -0.03", "In 62 (5 O, was 6 O) 3.22 0.10 -0.05", "In 61 (5 O) 3.64 -0.04 0.08", "O 77 (In4) 3.74 0.46 0.20", "O 80 (In4, was In3) 3.76 0.24 0.44", "O 76 (In4) 3.78 0.17 0.26", "O 136 (In4) 3.87 0.37 0.42", "O 167 (In4) 3.90 -0.33 -0.50", "O 104 (In4) 3.93 0.13 0.19"]}, "initial-state_shifts_in_r²SCAN_of_the_cell's_107_O_other_than_a_hydroxyl's": {"mean_change_from_the_perfect_film_of_the_12_within_4_Å_eV": 0.1, "greatest_eV": {"here": 1.01, "at_the_same_sites_in_the_perfect_film": 0.71}, "number_over_+0.8_eV": {"here": 1, "at_the_same_sites_in_the_perfect_film": 0}}, "rough_addition_to_the_shifts_beside_the_defect_if_it_were_alone,_with_no_background_or_free_carriers,_as_a_point_charge_in_the_film's_calculated_static_permittivity_eV": -0.16, "mean_seconds_for_one_hole_on_16_vCPUs,_with_the_last_two_starting_from_r²SCAN's_orbitals": {"the start in PBEsol": 288, "r²SCAN": 439, "LAK": 724, "HSE06": 2364}, "run_times": ["r²SCAN ground state, with core levels and field gradients, in VASP, 2 runs (180 to 181 atoms): 574 to 911 s each on 16 vCPUs (AMD EPYC, Intel Xeon).", "single points with a core hole in r²SCAN, then LAK, then HSE06, in VASP, 3 runs (181 atoms): 3,023 to 4,332 s each on 16 vCPUs (AMD EPYC).", "LAK ground state, with core levels and field gradients, in VASP (181 atoms): 937 s on 16 vCPUs (AMD EPYC).", "HSE06 ground state, with core levels and field gradients, in VASP (181 atoms): 3,350 s on 16 vCPUs (AMD EPYC)."]}